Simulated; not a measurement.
{"formula": "Na6Si3OS8", "space_group": "P2_1/c", "property": "the band gap in LAK, TASK, mTASK or HLE17, semilocal stand-ins for a hybrid", "method": {"name": "a meta-GGA made for gaps, starting from the crystal as relaxed in r²SCAN", "program": "VASP 6.6.1", "settings": {"functional": "TASK"}, "run_in": "TASK", "in_general": "Each meta-GGA is self-consistent on the ground state's structure and magnetic order, without spin–orbit coupling. Against measured gaps, our mean signed errors for s–p semiconductors and for insulators over 4.5 eV were: TASK +0.1 and −0.5 eV, mTASK +0.4 and +0.5, LAK −0.2 and −2.4, HLE17 −0.3 and −1.7, and r²SCAN −0.6 and −2.5. All were low for oxides with empty d shells, and TASK averaged −0.7 in oxides and fluorides. VASP gives the levels, and our own scripts find the band edges. Any check in GPAW calls Libxc through a wrapper of our own for LAK and HLE17, and makes some of its PAW files afresh."}, "structure": {"cell": {"a": 6.798, "b": 14.33, "c": 17.489, "beta": 112.23}, "sites": [["Na", "4e", 0.0105, 0.0744, 0.0888], ["Na", "4e", 0.0712, 0.6521, 0.8626], ["Na", "4e", 0.1024, 0.1861, 0.3256], ["Na", "4e", 0.2739, 0.0622, 0.5277], ["Na", "4e", 0.3485, 0.5011, 0.2919], ["Na", "4e", 0.4592, 0.1726, 0.9869], ["Si", "4e", 0.1911, 0.6462, 0.6509], ["Si", "4e", 0.3043, 0.643, 0.1246], ["Si", "4e", 0.4884, 0.2321, 0.1754], ["O", "4e", 0.1874, 0.7417, 0.1295], ["S", "4e", 0.0869, 0.5381, 0.1229], ["S", "4e", 0.1026, 0.1164, 0.843], ["S", "4e", 0.2092, 0.2464, 0.072], ["S", "4e", 0.2464, 0.6757, 0.3417], ["S", "4e", 0.2863, 0.5622, 0.574], ["S", "4e", 0.4116, 0.141, 0.2603], ["S", "4e", 0.4179, 0.6357, 0.0301], ["S", "4e", 0.4365, 0.6289, 0.775]], "relaxed_in": "r²SCAN", "starting_structure": "a measured one from the Crystallography Open Database"}, "values": {"band_gap_in_TASK_in_eV": 5.09, "excess_of_the_least_direct_gap_over_the_band_gap_in_TASK_in_eV": 0}, "notes_on_the_results": {"notes": ["Band gap in TASK, by VASP, on the structure that r²SCAN gave: 5.09 eV, direct, at the zone-boundary point k = (0.5, 0, 0). Here k is in the reciprocal axes of the conventional cell.", "Band gap in r²SCAN itself, by our DFT code in the ground state: 4.09 eV, indirect, from the zone-boundary point k = (0.5, 0, 0) to Γ."]}, "run_times": {"this_calculation": ["VASP, TASK ground state and band-edge search (72 atoms, 8 k-points): 4.0 h on 16 vCPUs (AMD EPYC)."]}}